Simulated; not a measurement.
{"formula": "BaCuSi2O6", "space_group": "I4/mmm", "property": "electronic permittivity and Born charges", "method": {"name": "HSE06 perturbation theory, with the ions held, on the structure from r²SCAN, in its magnetic order", "program": "dft", "known_error": "In our tests of HSE06 on 15 magnetic insulators, beside four in which it gave no value or didn't finish, the electronic permittivity was typically 6% from the measured one, and no crystal's mean error was much over 10%, except in two compounds of Eu, whose values were 20 and 51% too high."}, "notes": ["The indices and the reflectance, at normal incidence, hold well below the gap and above the vibrations, and the polarisability is by Clausius and Mossotti's relation. A single permittivity is a mean over directions, and the single index and the reflectance follow from the mean electronic permittivity. The principal indices are listed lowest first, and the birefringence is their spread.", "Tensors have x along a and y in the plane of a and b, and a Born tensor is that of the atom at its site's listed position, with a row for each direction of the field. An element's sites are numbered in the structure's order.", "The structure's stability wasn't tested in HSE06.", "The remaining notes are on the crystal's structure and ground state.", "r²SCAN can choose the wrong magnetic order, or give one to a crystal that really has none."], "caution": "The crystal's structure or ground state is in some doubt; see the notes after the results.", "structure": {"cell": {"a": 7.117, "c": 10.972}, "sites": [["Ba", "4d", 0, 0.5, 0.25], ["Cu", "4e", 0, 0, 0.3762], ["Si", "8h", 0.2264, 0.2264, 0], ["O", "8i", 0.265, 0, 0], ["O", "16m", 0.1916, 0.1916, 0.3743]], "relaxed_in": "r²SCAN", "starting_structure": "a calculated one from the Materials Project"}, "values": {"electronic_permittivity": 2.85, "refractive_index": 1.69, "principal_refractive_indices": [1.631, 1.717, 1.717], "birefringence": 0.086, "reflectance_below_the_gap": 0.066, "electronic_polarisability_Å3_per_formula_unit": 12.7, "electronic_permittivity_tensor": [[2.95, 0, 0], [0, 2.95, 0], [0, 0, 2.66]], "born_charges_e": [{"site": "Ba", "mean": 2.7, "tensor": [[2.65, 0, 0], [0, 2.65, 0], [0, 0, 2.8]]}, {"site": "Cu", "mean": 1.72, "tensor": [[2.19, 0, 0], [0, 2.19, 0], [0, 0, 0.77]]}, {"site": "Si", "mean": 3.24, "tensor": [[3.49, 0.02, 0], [0.02, 3.49, 0], [0, 0, 2.74]]}, {"site": "O1", "mean": -1.97, "tensor": [[-1.25, 0, 0], [0, -3.47, 0], [0, 0, -1.18]]}, {"site": "O2", "mean": -1.74, "tensor": [[-1.77, -0.27, -0.26], [-0.27, -1.77, -0.26], [-0.05, -0.05, -1.67]]}]}, "ground_state": {"method": "r²SCAN", "program": "dft", "energy_above_hull_meV_per_atom": 7, "magnetic_order": "antiferromagnetic"}, "notes_on_the_results": {"notes": ["The remaining notes are on the crystal's structure and ground state.", "The crystal lies 7 meV per atom above another structure of this formula, a measured one (COD 2102629) in space group I4_1/acd.", "Without a U, the gap in r²SCAN of a compound with moments on an open d shell can be several times too narrow."]}, "run_times": {"this_property": ["HSE06 single point (20 atoms, 16 k-points, spin-polarised): 33 s on 16 vCPUs (AMD EPYC).", "HSE06 DFPT permittivity and Born charges with their ground state (20 atoms, 16 k-points, spin-polarised): 4.8 min on 32 vCPUs (AMD EPYC).", "Together these used 2.7 vCPU-hours."]}}